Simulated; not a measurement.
{"formula": "BaSr2Al4", "space_group": "Immm", "property": "plasma frequency and Fermi velocity", "method": {"name": "r²SCAN", "program": "The DFT code and BoltzTraP2 26.3.1", "known_error": "In our tests on 28 metals, its plasma frequencies missed the measured ones by 13% in the median and were mostly too high, most of all in the magnets Fe and FeSn, at 1.7 and 2.6 times the measured."}, "notes": ["BoltzTraP2 interpolated the bands from 433 irreducible k-points. The sums over the Fermi surface are at 300 K, without spin–orbit coupling. The plasma frequency is Drude's, unscreened. All electrons are taken to have one mean free path λ, which isn't calculated. Correlations that make electrons heavier are left out."], "values": {"plasma_frequency_eV": 2.46, "rms_fermi_velocity_1e5_m_per_s": 3.27, "resistivity_times_mean_free_path_1e-16_ohm_m2": 28.2, "lowest_plasma_frequency_eV": 2.09, "highest_plasma_frequency_eV": 2.96, "resistivity_times_mean_free_path_along_best_axis_1e-16_ohm_m2": 19.1, "resistivity_times_mean_free_path_along_worst_axis_1e-16_ohm_m2": 42.2}, "structure": {"cell": {"a": 4.57, "b": 5.062, "c": 19.99}, "sites": [["Ba", "2a", 0, 0, 0], ["Sr", "4j", 0.5, 0, 0.1851], ["Al", "4i", 0, 0, 0.4323], ["Al", "4j", 0.5, 0, 0.366]], "relaxed_in": "r²SCAN", "starting_structure": "a calculated one from the Alexandria database"}, "ground_state": {"method": "r²SCAN", "program": "dft", "energy_above_hull_meV_per_atom": 64, "magnetic_order": "none"}, "notes_on_the_results": {"notes": ["The plasma frequency is 2.96 eV along a, 2.26 along b and 2.09 along c, with a root mean square of 2.46. On their own k-mesh, these sums have 0.72 states per eV and atom at the Fermi level.", "The resistivity times λ is 19.1 × 10⁻¹⁶ Ω m² along a, 33.3 along b and 42.2 along c, with a harmonic mean of 28.2."]}, "run_times": {"this_property": ["r²SCAN single point with band energies (7 atoms, 240 k-points, bands at 62 k-points): 15 s on 4 vCPUs (AMD EPYC).", "r²SCAN single point with band energies, 4 runs (7 atoms, 240 k-points): from 8 s (bands at 192 k-points) to 10 s (bands at 320 k-points) on 16 vCPUs (AMD EPYC), summing to 36 s.", "BoltzTraP2, band interpolation and Boltzmann transport, 3 runs (7 atoms, 6 bands): from 2 s (62 irreducible k-points) to 3 s (433 irreducible k-points) on 4 vCPUs (AMD EPYC), summing to 7 s.", "Together these used 11 vCPU-minutes."]}}